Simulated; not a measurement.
{"formula": "CrFeIr6", "space_group": "P-6m2", "property": "magnetic ground state among collinear orders", "method": {"name": "r²SCAN", "program": "dft", "known_error": "On metals of V to Ni other than oxides and halides in our tests, it told rightly whether a magnet has a net moment or is an antiferromagnet in 82 of 96, made strong magnets' net moments 14% too large on average, and gave moments to 13 of 22 that have no magnetic order. Its competing phases and elements may have used any of our builds. Put on one zero, their energies agreed within 0.13 meV per atom in nine of ten, but about one magnetic run in fifty ended in another state."}, "notes": ["The moments are spins alone, and a site's is that within a sphere whose radius is about 0.4 of its atom's shortest bond.", "A label such as Ir1 counts that element's sites, in the structure's order.", "The values with spin–orbit coupling rest on a further run, with no atom moved and the spins started along c. All the others leave it out.", "The polarisation is averaged over about 0.1 eV.", "Moments that are too large can reverse the polarisation's sign, as they do in iron.", "r²SCAN puts the magnetic metals Cr, Fe and Co too low in energy beside many of their compounds, so one that has been made can seem unstable, most of all where that element is among its competing phases.", "In our tests r²SCAN made most magnetic metals' net moments too large, a few by over half. A weak moment can be several times too large, and even a large one may not be real."], "caution": "Some of these results are doubtful; see the notes after them.", "structure": {"cell": {"a": 5.419, "c": 4.316}, "sites": [["Cr", "1a", 0, 0, 0], ["Fe", "1d", "1/3", "2/3", 0.5], ["Ir", "3j", 0.4978, 0.5022, 0], ["Ir", "3k", 0.835, 0.165, 0.5]], "relaxed_in": "r²SCAN", "starting_structure": "a calculated one from the Open Quantum Materials Database"}, "values": {"magnetic_order": "ferrimagnetic", "kind_of_order_is_decided_in_this_method": true, "net_moment_μB_per_formula_unit": 0.94, "magnetisation_T": 0.1, "site_moments_μB": {"Cr": 1.97, "Fe": [3.16, -3.16], "Ir1": [-0.1, -0.21], "Ir2": [-0.08, -0.19, -0.29]}, "spin_polarisation_at_fermi_level_percent": 28, "with_spin_orbit": {"sizes_of_spin_moments_μB": {"Cr": 1.98, "Fe": 3.14, "Ir": {"from": 0.1, "to": 0.3}}, "net_spin_moment_μB_per_formula_unit": 0.9}, "without_it_on_the_same_k_points": {"sizes_of_spin_moments_μB": {"Cr": 1.98, "Fe": 3.15, "Ir": {"from": 0.09, "to": 0.3}}, "net_spin_moment_μB_per_formula_unit": 0.9}, "list_of_orders": [{"order": "the ground state's order (spins opposed in half of the Cr–Fe pairs at 3.80 Å, none of the Cr–Cr pairs at 4.31 Å and none of the Fe–Fe pairs at 4.31 Å)", "energy_meV_per_magnetic_atom": -39}, {"order": "Cr opposed to Fe (spins opposed in all of the Cr–Fe pairs at 3.80 Å, none of the Cr–Cr pairs at 4.31 Å and none of the Fe–Fe pairs at 4.31 Å)", "energy_meV_per_magnetic_atom": -15.3}, {"order": "spins opposed in 1/3 of the Cr–Fe pairs at 3.80 Å, none of the Cr–Cr pairs at 4.31 Å and none of the Fe–Fe pairs at 4.31 Å", "energy_meV_per_magnetic_atom": -5.6}, {"order": "parallel spins", "energy_meV_per_magnetic_atom": 0}]}, "ground_state": {"method": "r²SCAN", "program": "dft", "energy_above_hull_meV_per_atom": 43}, "notes_on_the_results": {"notes": ["By their coarse meshes of k-points, the list's energies can be several meV off.", "Spins are opposed in half of the Cr–Fe pairs at 3.80 Å and in none of the Cr–Cr pairs at 4.32 Å.", "This is the lowest state found from 15 collinear starts. The list's distances and energies, per Cr or Fe atom, are from rougher runs with fewer k-points, on the structure relaxed from parallel spins. With the two compared states relaxed and with the full k-points, this state lies 40 meV per Cr or Fe atom below parallel spins. The list leaves out further states, from +4.1 up."]}}